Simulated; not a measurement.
{"formula": "Rb2PbCr2O8", "space_group": "R-3m", "property": "elastic stiffness", "method": {"name": "r²SCAN, from the stresses under strains of about 1% with the atoms relaxed, at 0 K", "program": "dft", "known_error": "In our tests of r²SCAN on semiconductors and insulators without moments, the bulk modulus was typically 6% from the measured one (167 crystals), and the shear modulus 4%, mostly too high (57)."}, "notes": ["The constants are the independent ones, in Voigt's notation, with x along a and y in the plane of a and b.", "The first three moduli are a polycrystal's, as Hill's means of Reuss's and Voigt's bounds, and they give the sound speeds and the Debye temperature. The hydrostatic bulk modulus is a single crystal's, in the limit of zero pressure. The minimum conductivity is Cahill's estimate of what vibrations alone would carry in the same solid fully disordered, at high temperature, and isn't the crystal's.", "An elastically stable crystal can still have unstable vibrations.", "The values leave out spin–orbit coupling.", "The remaining notes are on the crystal's structure and ground state.", "In a chromate or an alkali metal's vanadate, the gap in r²SCAN can be too wide, as four were by 15 to 23% in our tests.", "With spin–orbit coupling a gap in r²SCAN is usually too narrow, so it needn't be nearer the real one than the gap without."], "values": {"bulk_modulus_GPa": 43.2, "shear_modulus_GPa": 17.9, "young_modulus_GPa": 47.3, "poisson_ratio": 0.32, "elastically_stable": true, "elastic_constants_GPa": {"C11": 63.7, "C12": 33.8, "C13": 28.4, "C33": 80.9, "C44": 18.4, "C14": -0.2}, "density_g_per_cm3": 4.85, "hydrostatic_bulk_modulus_GPa": 43.1, "bulk_modulus_bounds_GPa": [43.1, 43.3], "shear_modulus_bounds_GPa": [17.7, 18.2], "universal_anisotropy_index": 0.16, "bulk_over_shear_modulus": 2.41, "young_moduli_along_x_y_z_GPa": [43.2, 43.2, 64.4], "linear_compressibilities_along_x_y_z_per_TPa": [8.37, 8.37, 6.49], "longitudinal_sound_speed_km_per_s": 3.72, "transverse_sound_speed_km_per_s": 1.92, "mean_sound_speed_km_per_s": 2.15, "debye_temperature_K": 254, "minimum_lattice_thermal_conductivity_W_per_m_K": 0.66}, "structure": {"cell": {"a": 5.766, "c": 21.778}, "sites": [["Rb", "6c", 0, 0, 0.1979], ["Pb", "3a", 0, 0, 0], ["Cr", "6c", 0, 0, 0.3969], ["O", "6c", 0, 0, 0.3228], ["O", "18h", 0.1566, 0.8434, 0.5786]], "relaxed_in": "r²SCAN", "starting_structure": "a calculated one from the Materials Cloud three-dimensional crystals database, as copied in the data set Massive Atomic Diversity"}, "ground_state": {"method": "r²SCAN", "program": "dft", "energy_above_hull_meV_per_atom": 0, "magnetic_order": "none"}, "run_times": {"this_property": ["r²SCAN relaxation in a fixed cell for the elastic constants, 4 runs (13 atoms, 108 k-points, 5 steps): 10 to 16 s each on 16 vCPUs (AMD EPYC), summing to 52 s.", "r²SCAN relaxation in a fixed cell for the elastic constants (13 atoms, 108 k-points, 1 step): 9 s on 4 vCPUs (AMD EPYC).", "Together these used 14 vCPU-minutes."]}}